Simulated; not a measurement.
{"film": "amorphous In–Ga–Zn oxide (In:Ga:Zn = 1:1:4)", "defect": "one N in place of an O", "series": "N atoms in place of O in amorphous In–Ga–Zn oxide (In:Ga:Zn = 1:1:4), from site to site", "method": "Plane-wave PAW DFT in our DFT code, at the one k-point (¼, ¼, ¼) and at the film's own fixed lattice. r²SCAN found the structures, with the middle of a smooth cutoff at 330 eV in the searches and then at 540 eV. HSE06, DD-PBE0 and HISS are single points at those structures, at 510 eV. DD-PBE0 has 1/ε∞ = 0.272 of exact exchange, by the film's calculated ε∞, and HISS is a double range-separated hybrid. An even number of electrons was relaxed without spin, and then tested for a lower magnetic state in r²SCAN, but not in the hybrids. \"HSE06, relaxed\" is no single point, but has each structure converged again in HSE06. At each charge DFT relaxed starting structures about the site. Where a first round of those gave a form of the wanted sort, with an even number of electrons, a learned potential proposed more. The lowest form of that sort was taken, which needn't be the lowest in the cell. Where hops were searched, it then settled, step by step, into any lower minimum that it reaches with its charge kept, either over less than 0.2 eV or, if that minimum is no hop away, by a way no higher than its lowest hop. The film wasn't annealed about it. At −1 it's the ion N³⁻ at the chosen O's site, or within 2.5 Å of it. At 0 that N has one hole, and at +1 it's bonded to a neighbouring O, wherever the two then lie. A lone N with two holes, or one that is bonded to several O, wasn't searched. A single hole counts as trapped if two atoms have at least 0.45 of its spin in r²SCAN, by Hirshfeld's moments. r²SCAN tends to spread a hole, and to distort the film too little about it. It may find none where a hybrid would, and the hybrids' single points may bind one too weakly. That, or a missed form, would make the correlation energy U too low. A formation energy has the Fermi level at the same method's conduction edge, counts N from ½N₂ and O from ½O₂ at rest, and has Kumagai and Oba's correction for a charge's images. A level (q/q′) is the Fermi level at which those charges' lowest forms tie. Unless they say otherwise, levels are counted from the same method's conduction edge in the perfect cell, with its atoms at rest, so a positive one is in the band. The valence edge is that cell's highest filled level, and a level under it means that the holes would rather be in the band. Two charges' forms may lie at different places, and what is calculated from both then includes the energy of that move. The edges are from a 2×2×2 mesh through Γ. Electrons that spread over more than a quarter of the atoms are the band's, and give no value. Atoms' charges and spins, lengths and harmonic wavenumbers are r²SCAN's, the last with all but the defect's own atoms held. A free energy adds the ideal gases, those atoms' modes and an O₂'s spin states, less the chosen O's three modes for each O of the film that those atoms include or replace, and no other change in the film's vibrations or edges. To see whether the glass itself had relaxed, each of r²SCAN's forms was undone and relaxed, which can miss a gain. A form one hop away wasn't, and may include one. It's the end of a hop that was recorded, and others may end lower. In, Ga and Zn count as bonded to O, F or N within 2.65, 2.35 and 2.5 Å, and to Cl within 0.35 more. Two anions are bonded within 2.1 Å, or 2.3 with Cl. A metal's count of O leaves out an added O₂. Its bond to O is broken or made if it passes that length by 0.15 Å on both sides. Coordinates are in Å from the middle of the defect's anions, or from the O that has most of a lone hole, as are a form's distances to the chosen site and to other forms. The film's change leaves out any atom that is added or taken out, with its bonds.", "film's_making": "The film is modelled by 6 cubic, periodic and stoichiometric cells of 156 atoms, with no surface and no hydrogen of their own. A learned potential cooled each from a melt, at 10 K/ps from 1,900 to 700 K, at no pressure. 2 more of this film's cells were dropped for beginning to crystallise. r²SCAN relaxed the cells to zero pressure, though a cube keeps a shear stress of about 1 GPa, and aged them: it put a vacancy (neutral, and +2) or a proton at each O, or a hydride beside each metal atom, relaxed, undid that and relaxed again, and kept any form that was over 0.04 eV lower with no O–O or metal–metal bond. A wider search can still find lower ones. A sputtered or ALD film isn't made so, and its structure may differ.", "known_errors": "At 30 sites of ten such defects in three compositions, r²SCAN's search was repeated with up to twice the starts and other random shakes. Of their 55 forms, 51 kept their energy within 0.05 eV. The other four differed by 0.3 to 0.5 eV (20 to 35% of r²SCAN's mean gap), two each way, so a search can miss a lower form. In cells four times as large, relaxed again in r²SCAN at the lower cutoff and with no new search, 55 formation energies moved by 0.13 eV, and 39 levels by 0.12 (root mean squares; both about 9% of that gap). Those of charged added O, of two holes and of two trapped electrons moved by up to 0.5. At the same structures, 16 r²SCAN levels differed in VASP by 0.04 eV, and 47 formation energies by 0.08 (root mean squares; 3 and 6% of that gap). From each method's conduction edge, 27 two-electron levels of added O, and of N, F or Cl in an O's place, lay on average 0.60 eV higher in r²SCAN than in the RPA with G₀W₀'s edge, and 0.42 higher in HSE06 (20 and 14% of G₀W₀'s gap). DD-PBE0's and HISS's differed from the RPA's by 2 and 4% of it (root mean squares).", "lab_check": "No energy or level of this defect in an amorphous film was compared with a measurement, so those and their trends with composition are unchecked. In crystals, the enthalpies of making Zn₃N₂, GaN and InN from their metals' oxides and N₂, with O₂ given off, were compared with measured ones, at 298 K and with r²SCAN's harmonic modes. HSE06's were 8% too low (0.39 eV for each N; a root mean square), which misses our bar of 0.2 eV, DD-PBE0's 8%, r²SCAN's 6% and HISS's 3%. HSE06's changes between metals were off by 22% of the measured changes, within our bar of 50%. In crystalline ZnO, the (0/−1) level's depth under the conduction edge was compared with a measured optical threshold. HSE06's was 45% too shallow (0.95 eV), which misses our bar of 0.3 eV, r²SCAN's 72%, DD-PBE0's 30% and HISS's 27%, though a threshold can overstate a level's depth. There HSE06 puts most of the neutral form's hole on N, as is observed. The level's change between oxides is unchecked. HSE06's gap of amorphous InGaZnO₄ is 21% under measured ones, and DD-PBE0's and HISS's are 8 to 9% over.", "cell": {"atoms": "In12 Ga12 Zn48 O84", "side_Å": 12.43, "film's_density_g/cm³": 5.7}, "site": "cell 2, site 146 (InGaZn), an O that was chosen at random, apart from its cell's others, though its defect then led to a lower form of the cell", "that_O_in_the_perfect_film": {"its_metals_(and_how_many_O_each_has)": "Ga at 1.83 Å (4 O), Zn at 1.98 Å (5 O), In at 2.05 Å (6 O)", "Bader_charge_e": -1.29, "electron's_potential_energy_over_the_mean_at_O_eV": 0.43, "atoms_within_3.5_Å_of_it_xyz": "O 0.00 0.00 0.00; Ga -0.45 0.68 1.64; Zn 0.26 1.44 -1.34; In 1.47 -1.41 -0.23; O 1.53 0.17 -2.29; O -1.84 1.68 -1.20; O 1.03 0.21 2.61; O -2.25 0.17 1.78; O 1.23 2.78 -0.08; O -1.04 2.45 1.67; O 3.16 -0.10 -0.08; O 1.21 -2.44 1.67; Zn 2.78 1.70 0.49; O 0.86 -2.86 -1.62; O -1.45 -3.04 0.53; Zn -1.04 -2.86 -1.70"}, "cell's_gap_eV": {"r²SCAN": 1.13, "HSE06": 2.27, "DD-PBE0": 3.17, "HISS": 3.14, "HSE06, relaxed": 2.32}, "calculated_static_permittivity_in_the_correction": 12.2, "charges": [{"charge": "+1", "starting_structures": "43", "it_is": "N bonded to an O", "bonds": ["O–N at 1.504 Å"], "its_anions": [{"atom": "O", "its_metals_(and_how_many_O_each_has)": "Zn at 2.16 Å (4 O), In at 2.32 Å (5 O)", "Bader_charge_e": -0.85}, {"atom": "N", "its_metals_(and_how_many_O_each_has)": "Ga at 1.91 Å (3 O), Zn at 2.08 Å (4 O), In at 2.12 Å (5 O)", "Bader_charge_e": -0.92}], "from_the_chosen_site_Å": 1.13, "film's_change": {"furthest_move": "O by 2.74 Å", "move_over_0.5_Å": "6 O, 4 Zn and 1 In", "bonds_broken": "3 In–O, 2 Ga–O and 7 Zn–O", "bonds_made": "5 In–O, 1 Ga–O and 6 Zn–O"}, "atoms_within_3.5_Å_xyz": "O -0.60 -0.41 -0.19; N 0.60 0.41 0.19; Ga 0.41 1.34 1.85; In 2.36 -0.76 -0.06; Zn 1.06 1.96 -1.11; Zn -0.21 -1.99 -1.60; In -1.62 -1.04 1.80; O -0.95 2.39 -1.12; O -1.44 1.01 2.23; In -1.65 0.97 -2.49; O 1.71 -2.19 -1.50; O 2.33 0.82 -2.16; O 2.11 -1.87 1.81; O -1.26 -1.05 -2.95; O 2.01 0.88 2.63; O -1.05 -2.96 1.48; In -2.11 2.66 0.83", "its_own_atoms'_wavenumbers_cm⁻¹": [816, 687, 478, 375, 309, 255], "highest_filled_Kohn–Sham_level,_where_it's_over_the_valence_edge_and_lies_at_the_defect,_from_the_conduction_edge_eV": {"r²SCAN": -0.67, "HSE06": -1.67, "DD-PBE0": -2.57, "HISS": -2.53, "HSE06, relaxed": -1.59}, "formation_energy_eV": {"r²SCAN": 4.8, "HSE06": 4.93, "DD-PBE0": 5.36, "HISS": 5.57, "HSE06, relaxed": 4.95}, "of_which_the_images'_correction_in_r²SCAN_eV": 0.06, "to_add_for_a_free_energy_eV": {"against": "1 bar of N₂ and 0.2 bar of O₂"}}, {"charge": "0", "starting_structures": "10, of which 2 shared their charge with a band, or had no bond to hold it", "its_anions": [{"atom": "N", "its_metals_(and_how_many_O_each_has)": "Ga at 1.88 Å (3 O), Zn at 1.96 Å (4 O), In at 2.09 Å (4 O)", "Bader_charge_e": -1.13, "spin": 0.78}], "atoms_with_at_least_0.1_of_the_hole's_spin": [{"atom": "N", "its_metals_(and_how_many_O_each_has)": "Ga at 1.88 Å (3 O), Zn at 1.96 Å (4 O), In at 2.09 Å (4 O)", "Bader_charge_e": -1.13, "spin": 0.78, "is_the_defect's_own_atom": true}], "from_the_chosen_site_Å": 0.17, "film's_change": {"furthest_move": "O by 0.16 Å"}, "atoms_within_3.5_Å_xyz": "N 0.00 0.00 0.00; Ga -0.58 0.60 1.69; Zn 0.20 1.36 -1.40; In 1.34 -1.60 -0.20; O -2.01 1.54 -1.19; O 0.89 0.10 2.68; O 1.48 0.12 -2.41; O 1.12 2.70 -0.07; O -2.36 0.05 1.74; O 3.02 -0.24 -0.08; Zn 2.65 1.57 0.48; O -1.19 2.37 1.73; O 1.09 -2.60 1.71", "formation_energy_eV": {"r²SCAN": 4.7, "HSE06": 4.78, "DD-PBE0": 4.79, "HISS": 4.87, "HSE06, relaxed": 4.78}}, {"charge": "−1", "starting_structures": "25", "it_is": "a nitride ion", "its_anions": [{"atom": "N", "its_metals_(and_how_many_O_each_has)": "Ga at 1.89 Å (3 O), Zn at 1.99 Å (4 O), Zn at 2.06 Å (3 O), In at 2.10 Å (4 O)", "Bader_charge_e": -1.54}], "from_the_chosen_site_Å": 0.46, "film's_change": {"furthest_move": "Zn by 1.00 Å", "move_over_0.5_Å": "1 Zn", "bonds_broken": "1 Zn–O"}, "atoms_within_3.5_Å_xyz": "N 0.00 0.00 0.00; Ga -0.33 0.83 1.66; Zn 0.44 1.62 -1.08; Zn -0.75 -1.67 -0.96; In 1.78 -1.11 0.16; O -1.68 2.08 -1.00; O 1.84 0.72 -2.21; O 1.20 0.48 2.69; O -2.15 0.48 2.02; O 1.06 -2.48 -1.33; O -1.27 -2.71 0.82; O -0.83 2.66 1.81; O 1.47 -2.22 2.00; O 1.42 3.05 0.10; O 3.42 0.24 0.13; In -2.41 0.72 -2.40; O -1.93 -1.34 -2.56", "its_own_atoms'_wavenumbers_cm⁻¹": [673, 538, 469], "highest_filled_Kohn–Sham_level,_where_it's_over_the_valence_edge_and_lies_at_the_defect,_from_the_conduction_edge_eV": {"r²SCAN": -0.71, "HSE06": -1.7, "DD-PBE0": -2.59, "HISS": -2.49, "HSE06, relaxed": -1.75}, "formation_energy_eV": {"r²SCAN": 4.55, "HSE06": 4.34, "DD-PBE0": 3.99, "HISS": 4.25, "HSE06, relaxed": 4.3}, "of_which_the_images'_correction_in_r²SCAN_eV": 0.12, "to_add_for_a_free_energy_eV": {"against": "1 bar of N₂ and 0.2 bar of O₂", "100 °C": -0.05}}], "between_the_charges'_forms_in_r²SCAN_Å": {"+1 and 0": 1.3, "+1 and −1": 0.8, "0 and −1": 0.6}, "levels_from_the_conduction_edge_eV": {"(+1/−1)": {"r²SCAN": -0.12, "HSE06": -0.3, "DD-PBE0": -0.68, "HISS": -0.66, "HSE06, relaxed": -0.33}, "(+1/0)": {"r²SCAN": -0.1, "HSE06": -0.15, "DD-PBE0": -0.56, "HISS": -0.7, "HSE06, relaxed": -0.17}, "(0/−1)": {"r²SCAN": -0.15, "HSE06": -0.45, "DD-PBE0": -0.8, "HISS": -0.61, "HSE06, relaxed": -0.48}}, "those_levels_over_the_valence_edge_eV": {"(+1/−1)": {"r²SCAN": 1.01, "HSE06": 1.97, "DD-PBE0": 2.49, "HISS": 2.48, "HSE06, relaxed": 1.99}, "(+1/0)": {"r²SCAN": 1.04, "HSE06": 2.12, "DD-PBE0": 2.61, "HISS": 2.44, "HSE06, relaxed": 2.15}, "(0/−1)": {"r²SCAN": 0.99, "HSE06": 1.82, "DD-PBE0": 2.37, "HISS": 2.53, "HSE06, relaxed": 1.84}}, "correlation_energy_U,_the_second_electron's_level_less_the_first's_eV": {"r²SCAN": -0.05, "HSE06": -0.3, "DD-PBE0": -0.24, "HISS": 0.09, "HSE06, relaxed": -0.31}, "stablest_of_these_charges_at_the_conduction_edge,_before_any_hop": {"r²SCAN": "−1", "HSE06": "−1", "DD-PBE0": "−1", "HISS": "−1", "HSE06, relaxed": "−1"}, "those_methods_agree_on_it": true, "notes": ["Adding this defect and undoing it lowered the cell by 0.60 eV in r²SCAN, so the search began again from the lower cell, in which the chosen O may have moved, and all values are counted from that.", "At charge +1, a lower form was kept from the search before that. Its film's change may include the difference between the two cells.", "At charge +1, the film doesn't go back once the defect is undone, but in r²SCAN stays 0.05 eV over where it began."], "note_on_the_runs": "A run of rough relaxations has up to four, with the time of all and the steps of the longest.", "run_times": ["rough r²SCAN relaxations of a search, in our DFT code, 98 runs (156 atoms): 55 to 1,752 s each on 4 vCPUs (AMD EPYC, AMD EPYC 9755, Intel Xeon).", "relaxations with a learned potential, and not DFT, 6 runs (156 atoms): 3 to 8 s each on one shared H100.", "r²SCAN relaxation and single point, in our DFT code, 7 runs (156 atoms): 139 to 681 s each on 8 vCPUs (AMD EPYC, AMD EPYC 9755, Intel Xeon).", "single points in HSE06, DD-PBE0, HISS, with the search for lower states, in our DFT code, 4 runs (156 atoms): 38 to 98 s each on one H100.", "HSE06 relaxation and single point, in our DFT code, 4 runs (156 atoms): 20 to 41 s each on one H100.", "r²SCAN force constants by finite differences, in our DFT code, 3 runs (156 atoms): 313 to 412 s each on 8 vCPUs (AMD EPYC, AMD EPYC 9755).", "the molecule N₂ in each method, with its modes, in our DFT code (2 atoms): 216 s on 8 vCPUs (Intel Xeon).", "the molecule O₂ in each method, in our DFT code (2 atoms): 50 s on one H200.", "rough r²SCAN relaxations of a search, in our DFT code (156 atoms): 28 s on 8 vCPUs (AMD EPYC).", "single points in r²SCAN, HSE06, DD-PBE0, HISS, with the search for lower states, in our DFT code (156 atoms): 101 s on one H100.", "single points in HSE06, with the search for lower states, in our DFT code (156 atoms): 37 s on one H100."]}